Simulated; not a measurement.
{"formula": "BaSrGeO4", "space_group": "P2_12_12_1", "property": "band gap under pressure", "method": {"name": "r²SCAN, from cells of slightly less and more volume with the shape and atoms relaxed, at 0 K", "program": "dft", "known_error": "In our tests of r²SCAN on nine mostly stiff crystals without moments, the gap's dE/d ln V was on average 1.0 eV from the measured one and its dE/dP 7 meV per GPa, though a soft crystal's error per GPa can be many times that."}, "notes": ["The remaining notes are on the crystal's structure and ground state.", "The gap in r²SCAN is typically 20 to 30% too narrow, by our tests."], "structure": {"cell": {"a": 5.917, "b": 7.406, "c": 10.024}, "sites": [["Ba", "4a", 0.0153, 0.0851, 0.419], ["Sr", "4a", 0.018, 0.2475, 0.7995], ["Ge", "4a", 0.0163, 0.5301, 0.4166], ["O", "4a", 0.0049, 0.4154, 0.5713], ["O", "4a", 0.0954, 0.7538, 0.4447], ["O", "4a", 0.2385, 0.4377, 0.3217], ["O", "4a", 0.2376, 0.9879, 0.169]], "relaxed_in": "r²SCAN", "starting_structure": "a guess, made by putting other elements into another crystal's structure, and relaxing or resizing it with learned potentials"}, "values": {"gap_slope_with_pressure_meV_per_GPa": 76.2, "gap_slope_with_log_volume_eV": -6.07, "least_direct_gap_slope_with_log_volume_eV": -6.2, "hydrostatic_bulk_modulus_GPa": 79.6}, "ground_state": {"method": "r²SCAN", "program": "dft", "energy_above_hull_meV_per_atom": 0, "band_gap_eV": 4.84, "magnetic_order": "none"}, "notes_on_the_results": {"notes": ["With 2% less and more volume (steps of 0.02 in ln V), and the shape and atoms relaxed, the pressure changes by +1.67 and −1.51 GPa, which is a bulk modulus of 79.6 GPa. Each 1% of volume changes a by 0.36%, b by 0.33% and c by 0.31%.", "The r²SCAN gap changes by +121 meV when squeezed and by −122 meV when stretched, so dE/d ln V is −6.07 eV and dE/dP is 76.2 meV per GPa.", "The least direct gap changes by +123 meV when squeezed and by −125 meV when stretched, so its dE/d ln V is −6.20 eV and its dE/dP is 77.8 meV per GPa."]}, "run_times": {"this_property": ["r²SCAN relaxation in a fixed cell, 6 runs (28 atoms, 90 k-points): from 22 s (1 step) to 48 s (5 steps) on 16 vCPUs (AMD EPYC), summing to 3.9 min.", "r²SCAN single point with band energies, 3 runs (28 atoms, 24 k-points, bands at 54 k-points): 21 to 35 s each on 16 vCPUs (AMD EPYC), summing to 78 s.", "Together these used 83 vCPU-minutes."]}}